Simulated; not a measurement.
{"formula": "Zr3NiAl2C", "space_group": "Fd-3m", "property": "optical response and colour of a metal", "method": {"name": "r²SCAN", "program": "dft", "known_error": "In our tests on 21 metals, its reflectance near 633 nm missed the measured one by 4 percentage points in the median, but by 19 to 28 in copper, TiN and AuAl₂, and in an earlier test by 38 in VN."}, "notes": ["The spectrum is that of independent particles, without local fields or spin–orbit coupling. The free electrons' damping isn't calculated, but taken as 0.1 eV. The transitions between bands are smeared by 0.1 eV, and their lifetimes, which would smooth peaks and dips, are left out.", "A reflectance is a flat surface's at normal incidence, and the colour is that of its mirror reflection in daylight. They and ε are means over polarisations. The film is free-standing and has that mean ε, and the sunlight is AM1.5G. The sphere is far smaller than the wavelength, and a value for a range is a mean over photon energy.", "The lowest plasmon is taken as the first energy at which ε₁ rises through zero with an ε₂ under 2, or under 5 if that zero is sharp. The strongest peak of energy loss can lie far higher. Over 8 eV ε₁ often grazes zero, so the plasmon can be many eV wide, and another zero could have counted. Its energy hasn't been tested against measurement."], "structure": {"origin_choice": 2, "cell": {"a": 12.118}, "sites": [["Zr", "48f", 0.4312, 0.125, 0.125], ["Ni", "16c", 0, 0, 0], ["Al", "32e", 0.2035, 0.2035, 0.2035], ["C", "16d", 0.5, 0.5, 0.5]], "relaxed_in": "r²SCAN", "starting_structure": "a guess, made by putting other elements into another crystal's structure, and relaxing or resizing it with learned potentials"}, "values": {"unscreened_plasma_energy_of_free_electrons_eV": 1.34, "lowest_plasmon_eV": 17.38, "interband_onset_eV": null, "reflectance_percent": {"450 nm": 44, "550 nm": 51, "633 nm": 56, "650 nm": 57}, "permittivity_at_633_nm": {"ε1": -2.2, "ε2": 20}, "interband_ε2": {"0.5 eV": 42, "0.75 eV": 48, "1 eV": 37, "1.25 eV": 33, "1.5 eV": 33, "2 eV": 19, "3 eV": 13, "5 eV": 8.4}, "plasmonic_quality_−ε1/ε2_at_633_nm": 0.11, "colour_CIELAB": {"L*": 77, "a*": 0, "b*": 6, "C*": 6}, "sunlight_absorbed_by_an_opaque_piece_percent": 45, "daylight_through_a_10_nm_film_percent": 25, "absorption_of_a_small_sphere_in_water_um2_per_um3": {"400 to 700 nm": 16, "700 to 1350 nm": 4.0}, "mean_interband_ε2_from_800_to_2500_nm": 38}, "ground_state": {"method": "r²SCAN", "program": "dft", "energy_above_hull_meV_per_atom": 0, "magnetic_order": "none"}, "notes_on_the_results": {"notes": ["The mean ε₁ first rises through zero at 2.09 eV, but with an ε₂ of 18 that is too damped to count as a plasmon. The lowest zero that is sharp, or has little loss, is the plasmon at 17.38 eV.", "Up to 8 eV, the mean ε₂ of the transitions between bands has a local peak of 10 at 6.2 eV. It is already over 1 at 0.3 eV, the lowest energy that is looked at, so no onset is given. A clear window, in which it stays under 1 just above the plasmon, is looked for only where the plasmon lies under 5 eV.", "The absorption of a small sphere of it in water has no strong, clear peak between 0.5 and 5 eV, but rises to 50 μm² per μm³ by 5 eV. The sphere's plasmon needs ε₁ near −3.5 and a small ε₂."]}, "run_times": {"this_property": ["r²SCAN single point with independent-particle optics (28 atoms, 5×5×5 k-mesh, 341 bands, k·p interpolation between the k-points): 4.5 min on 4 vCPUs (Intel Xeon)."]}}